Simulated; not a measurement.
{"step": "Cu(P(CH3)3)(acac)* → Cu(CH3C(O)CHC(CH2)O)(P(CH3)3)* + H*", "covered_by": "acac*, 3 in the cell, or 1.6 a nm²", "abbreviations": {"acac": "acetylacetonate, C5H7O2"}, "face": "θ-CuAl₂(001)", "about": "Part of a network of reactions for the thermal atomic layer deposition of CuAl2 on itself. The slab was cut from the crystal at rev-vdW-DF2's lattice (a = 6.044, c = 4.870 Å), and is 7.1 Å thick, with its lowest 55% of atoms held and Al outermost. In rev-vdW-DF2 it had the lowest surface energy of 29 endings of 9 low-index faces that aren't polar, each in its smallest cell, at chemical potentials midway between those of the film's equilibria with its two neighbouring solids. In rev-vdW-DF2's tests of this slab with Cl, CO and an adatom, a finer k-mesh than the energies' moved an energy of adsorption by up to 0.07 eV (5.8%), a wider cell (where the site was the same) by 0.02 eV (1.8%), and more held layers by 0.10 eV (8.0%), where the percentages are of those energies' mean size. The film is taken to be this form of the crystal, though it may grow in another, or be amorphous.", "method": "Plane-wave PAW DFT in our DFT code. rev-vdW-DF2 made the structures and vibrations, from starts that learned potentials proposed, and r²SCAN+rVV10, optB88-vdW and RPBE are single points on those structures. optB88-vdW is close kin to rev-vdW-DF2, so their agreement shows little. RPBE has no dispersion, so it binds large fragments too weakly, to the slab and to each other. A star marks what is adsorbed. Energies are electronic, with no zero-point energy unless they say so. PET-MAD ran with D3 dispersion. The slab is Al80Cu30, with its lowest 60 atoms held, in a cell of 1.83 nm² by 27.5 Å, with a dipole correction. Its k-mesh is 2×2 shifted for structures and 3×3 for energies, which are extrapolated from a Gaussian smearing of 0.2 eV. Each energy had a search for lower electronic states. rev-vdW-DF2's also tested for a magnet, and the other methods have spin only where it found one. In a bond or a structure the slab's atoms are marked (s) and the layer's (l), and z is from the slab's highest atom under the layer alone. Atoms count as bonded within 1.22 times the sum of their covalent radii plus 0.1 Å, and hollows of different stacking aren't told apart. Wavenumbers are with the slab held still, so by the reduced mass the stretch of a bond to one of its atoms is too low, by up to about half where that atom is much the lighter. The layer is held still too, so the stretch of a heavy atom's bond to one of its light atoms can be several times too low. The layer's copies are spectators, and whatever the equation names is added to them. Every structure has that same count, which stay whole on the slab but are arranged anew, and its energy is taken against the layer alone, as its own search arranged it, which needn't be the lowest way. What is added can squeeze the spectators into the rest of a small cell, which can cost more than on a wide face at this coverage. Only a metal atom that is added, bare or in a complex, may bond to spectators, and not if one of its ligands is their like. Any other bond to one counts as another species, and so as another step. Whether such a layer would form, or last at a process's temperature, isn't tested here. Each reactant and product is at its lowest found, in a cell of its own with the whole layer. But Cu(P(CH3)3)(acac)* was sought by landing the free molecule, so a lower form may lie behind a barrier. A path may pass through such a form, and the values still count from the given one.", "the_layer_alone_in_rev-vdW-DF2": {"copies_by_their_bonds": {"C to 1 Al; O to 2 Al (×2)": 2, "C to 1 Al; O to 1 Al; O to 2 Al": 1}, "it_rebuilds_the_face": "It moves atoms of the slab by up to about 0.9 Å."}, "search": "The learned potential PET-MAD began 18 scans and 40 guesses with the bonds half made, tried tops in 112 further arrangements of the spectators, and refined the lowest. A further search put DFT's top on the clean face among the spectators. DFT tried only the lowest few paths, and a lower one may exist. Moves between sites, of the spectators too, are taken to be faster than the step.", "known_errors": ["Against 15 barriers of small molecules on Ru, Rh, Ir and NiAl, derived from measurements (three are those of functionals that match molecular beams, one of them RPBE), the mean absolute error was 0.41 eV (46% of the mean size) in rev-vdW-DF2, 0.50 (55%) in r²SCAN+rVV10, 0.35 (39%) in optB88-vdW and 0.16 (18%) in RPBE. On average rev-vdW-DF2 put the 7 from the gas 0.56 eV (77%) too low, the 5 splittings on the surface 0.29 eV (31%) too low and the 3 recombinations 0.28 eV (22%) too high. In rev-vdW-DF2, 29 differences between them of over 0.2 eV (0.87 on average) were 58% off, and 86% had the right sign. So rev-vdW-DF2 missed our pass mark (0.2 eV and 25%, with differences under 50% off and 85% right in sign). RPBE met it. Trends between faces are barely tested. No measured case had a halogen, a precursor or a large ligand, or was on Mo or a silicide.", "In all 26 whole reactions that were checked against tabulated enthalpies (of metal halides, carbonyls and RuO₄), all four methods put the way from the gaseous precursor to the film too far uphill, by a mean 1.6 to 1.9 eV a molecule (47% to 57% of the mean size). Their spread doesn't show this error, and how it's shared among the steps is unknown.", "That check is of clean faces. Among spectators only two values were checked, water's binding among O on Ru and CO's barrier to burning among O on Rh (with 0.44 of a layer, against the measured 0.5), and the mean absolute error was 0.18 eV (20% of the mean size) in rev-vdW-DF2, 0.33 (37%) in r²SCAN+rVV10, 0.18 (21%) in optB88-vdW and 0.27 (30%) in RPBE. These are too few for a pass.", "A lower arrangement may exist. A fragment that is no step's reactant has seldom had such a start.", "Of 161 random states and tops on covered faces, a search twice as long from another seed found one lower by over 0.1 eV for 29 (18%), by 1.12 eV at most, and only a higher one for 25. It found one for 1 of the 2 that had none.", "In 14 random cases with no spin in the narrower cells, VASP's r²SCAN+rVV10 gave the saddles' heights over their two ends within 0.008 eV of this program's on average (1.0% of their mean size), and 0.04 eV at worst."], "outcome": "The top is a saddle that was converged on DFT's forces, with a negative curvature along its mode. DFT relaxations from its two sides gave the structures before and after it. Those could stop at 0.05 eV/Å, so either may be a shelf and no true minimum.", "top_above_the_reactants_eV": {"covered": {"rev-vdW-DF2": 1.67, "r²SCAN+rVV10": 1.71, "optB88-vdW": 1.72, "RPBE": 1.71, "range": "0.05 eV, 3% of their mean size (0.05 eV without RPBE)"}, "clean": {"r²SCAN+rVV10": 1.81, "optB88-vdW": 1.79, "RPBE": 1.77}}, "top_above_the_free_molecule_eV": {"covered": {"rev-vdW-DF2": -2.04, "r²SCAN+rVV10": -2.27, "optB88-vdW": -2.41, "RPBE": 0.72, "range": "3.13 eV, 168% of their mean size (0.37 eV without RPBE)", "signs": "differ, but only by RPBE's"}, "clean": {"r²SCAN+rVV10": -2.16, "optB88-vdW": -2.19, "RPBE": 0.01}}, "rise_of_the_top_from_the_clean_face_eV": {"r²SCAN+rVV10": -0.1, "optB88-vdW": -0.22, "RPBE": 0.72, "signs": "differ, but only by RPBE's"}, "rates": {"about": "By transition-state theory, at kT/h over the highest in free energy of the top and the two sides, with no tunnelling, diffusion or count of equivalent paths. Where two fragments meet, a constant is per site, and is to be multiplied by both coverages. The adsorbate's atoms vibrate harmonically on a rigid slab, with imaginary modes and those under 50 cm⁻¹ raised to that, which understates the entropy of what is loosely bound. They leave out the layer's own vibrations and the entropy of its arrangements. The products apart have no energy here, so no rise to them is counted.", "°C": [200, 300, 400], "forward": {"rev-vdW-DF2_zero_point_change_to_the_top_eV": -0.2, "rev-vdW-DF2_prefactor_over_the_top_at_300_°C_per_s": "5.5e+12", "log10_rate_constant_per_s": {"rev-vdW-DF2": [-3.0, -0.2, 1.8], "r²SCAN+rVV10": [-3.4, -0.5, 1.5], "optB88-vdW": [-3.5, -0.6, 1.4], "RPBE": [-3.4, -0.5, 1.5], "range": [0.5, 0.4, 0.4], "range_without_RPBE": [0.5, 0.4, 0.4]}}, "from_the_gas": {"about": "Of an ideal gas that is trapped at every collision, and then either leaves or takes this step, on 15 sites a nm². It assumes a free way to where the path begins, which may be a ready hole in the layer, so the real chance may be orders of magnitude lower.", "collisions_per_site_and_s_at_10_Pa": [5200.0, 4700.0, 4400.0], "log10_chance_per_collision_if_the_way_in_is_free": {"rev-vdW-DF2": [0.0, 0.0, 0.0], "r²SCAN+rVV10": [0.0, 0.0, 0.0], "optB88-vdW": [0.0, 0.0, 0.0], "RPBE": [-14.2, -13.1, -12.2], "range": [14.2, 13.1, 12.2], "range_without_RPBE": [0.0, 0.0, 0.0]}}}, "in_rev-vdW-DF2": {"apart": {"Cu(P(CH3)3)(acac)*": "Cu to 3 Al; O to 1 Al; C to 1 Al; O to 2 Al"}, "along_the_path": {"before": {"eV_against_the_top_on_the_structures_mesh": -1.69, "parting_C11–H13_Å": 1.1, "bonded": "Cu to 3 Al; O to 1 Al; C to 1 Al; O to 2 Al"}, "top": {"eV_against_the_top_on_the_structures_mesh": 0.0, "parting_C11–H13_Å": 1.68, "bonded": "Cu to 3 Al; O to 1 Al; C to 2 Al; C to 1 Al; H to 1 Al; O to 2 Al"}, "after": {"eV_against_the_top_on_the_structures_mesh": -1.02, "parting_C11–H13_Å": 2.76, "bonded": "Cu to 3 Al; O to 1 Al; C to 2 Al; C to 1 Al; H to 2 Al; O to 2 Al"}}, "at_the_top": {"bonds_to_the_slab_Å": {"Cu1–Al(s)": [2.42, 2.47, 2.62], "O7–Al(s)": [1.85], "C10–Al(s)": [2.11, 2.44], "C11–Al(s)": [2.27], "H13–Al(s)": [1.86], "O15–Al(s)": [1.83, 1.86]}, "own_bonds_Å": {"C2–C6": 1.5, "Cu1–O7": 2.18, "C6–O7": 1.37, "C6–C8": 1.35, "C8–C10": 1.48, "C10–C11": 1.52, "C10–O15": 1.51, "Cu1–P20": 2.28, "C16–P20": 1.83, "P20–C21": 1.83, "P20–C25": 1.84}, "bader_charge_e": -3.72, "bader_charges_e": {"Cu1": -0.66, "C2": 0.03, "C6": 0.49, "O7": -1.32, "C8": -0.06, "C10": -0.2, "C11": -0.33, "O15": -1.42, "C16": -0.54, "P20": 1.52, "C21": -0.54, "C25": -0.51}, "work_function_eV": {"the_layer_alone": 3.51, "with_it": 3.15}, "wavenumbers_cm-1": "1232i 45 62 68 83 96 102 123 133 157 164 167 176 185 200 205 207 223 237 247 257 266 270 299 325 358 418 448 506 531 578 591 642 697 698 715 724 759 771 821 824 829 890 907 925 930 937 985 999 1020 1081 1108 1169 1262 1262 1267 1285 1287 1354 1369 1391 1395 1404 1407 1411 1413 1425 1430 1602 2896 2911 2918 2933 2945 2963 2997 3012 3015 3015 3024 3026 3028 3051 3065", "to_the_nearest_spectators_Å": ["H12–H(l) 2.22", "H17–O(l) 2.59", "Cu1–H(l) 2.77"], "structure_Å": "Cu1 0.00 0.00 0.93; C2 -2.15 -1.21 3.22; H3 -2.25 -0.18 2.81; H4 -3.02 -1.42 3.85; H5 -1.26 -1.21 3.87; C6 -2.02 -2.20 2.11; O7 -1.03 -1.91 1.21; C8 -2.83 -3.28 2.00; H9 -3.61 -3.40 2.76; C10 -2.89 -4.25 0.89; C11 -3.05 -5.71 1.27; H12 -4.09 -6.01 1.45; H13 -2.86 -7.09 0.33; H14 -2.40 -6.00 2.11; O15 -1.59 -4.26 0.11; C16 1.81 -1.62 3.23; H17 2.32 -2.11 2.38; H18 2.48 -1.62 4.11; H19 0.91 -2.20 3.46; P20 1.35 0.09 2.77; C21 2.96 0.93 2.52; H22 3.59 0.82 3.42; H23 3.47 0.48 1.65; H24 2.79 1.99 2.31; C25 0.84 0.81 4.39; H26 0.80 1.90 4.31; H27 -0.15 0.45 4.69; H28 1.58 0.54 5.16; Al(s) 0.54 2.03 -0.63; Al(s) -1.46 0.20 -1.04; Al(s) 1.48 -0.83 -0.80; Al(s) -0.96 -2.65 -0.48; Al(s) -2.06 -5.83 -0.77; Al(s) -4.22 -3.52 -0.59; H(l) -4.93 -7.88 2.30; O(l) 3.68 -3.89 1.08; H(l) -1.36 2.35 1.48"}}, "doubts": ["The barrier to getting through the layer from the gas has no estimate here, and may be what limits this step.", "Some of these results are doubtful; see the notes after them."], "notes_on_the_results": {"doubts": ["Cu(P(CH3)3)(acac)*, with the layer, moves an atom of the slab by about 0.89 Å, so it doesn't simply lie on the face as that was cut.", "In rev-vdW-DF2 1 of 5 starts of Cu(P(CH3)3)(acac)* didn't stay as they were. The lowest of those became Cu(P(CH3)3)* + acac*, 0.34 eV above the given state, which may be short-lived.", "On PET-MAD 16 of 112 starts of Cu(P(CH3)3)(acac)* broke up, so it may split where it reaches the slab, as most of those starts put it in a ready hole in the layer. Its state is only the lowest that stayed whole.", "The top, with the layer, moves an atom of the slab by about 0.88 Å, so it doesn't simply lie on the face as that was cut."]}, "run_times": ["a search for a fragment's layers with the learned potential PET-MAD (250 atoms): 6,349 s on 16 vCPUs (AMD EPYC).", "anneals by molecular dynamics, and relaxations with a learned potential, and not DFT (152 atoms): 134 s on one shared H100.", "relaxations with a learned potential, and not DFT (152 atoms): 2 s on one shared H100.", "rev-vdW-DF2 relaxation of a slab in our DFT code, 5 runs (152 atoms): 220 to 327 s each on 16 vCPUs (AMD EPYC).", "rev-vdW-DF2 single point on a slab in our DFT code, with a search for lower electronic states, 3 runs (152 to 180 atoms): 158 to 675 s each on 16 vCPUs (AMD EPYC, Intel Xeon).", "a search for a fragment's poses with the learned potential PET-MAD (138 atoms): 2,880 s on 16 vCPUs (AMD EPYC).", "a search for a step's saddles with the learned potential PET-MAD, 3 runs (138 to 180 atoms): 1,219 to 3,724 s each on 16 vCPUs (AMD EPYC, Intel Xeon).", "a search for a fragment's poses among spectators with the learned potential PET-MAD (180 atoms): 3,648 s on 16 vCPUs (AMD EPYC).", "rev-vdW-DF2 search for a saddle and its ends in our DFT code, with the learned potential PET-MAD choosing the steps, 2 runs (180 atoms): 1,836 to 2,425 s each on 16 vCPUs (Intel Xeon).", "r²SCAN+rVV10 single point on a slab in our DFT code, with a search for lower electronic states, 2 runs (152 to 180 atoms): 210 to 457 s each on 16 vCPUs (AMD EPYC, Intel Xeon).", "optB88-vdW single point on a slab in our DFT code, with a search for lower electronic states, 2 runs (152 to 180 atoms): 109 to 212 s each on 16 vCPUs (AMD EPYC, Intel Xeon).", "RPBE single point on a slab in our DFT code, with a search for lower electronic states, 2 runs (152 to 180 atoms): 72 to 74 s each on 16 vCPUs (AMD EPYC).", "rev-vdW-DF2 force constants of an adsorbate by finite differences in our DFT code, 5 runs (180 atoms): 875 to 2,215 s each on 16 vCPUs (AMD EPYC, Intel Xeon)."]}